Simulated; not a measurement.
{"formula": "Sr4AlNbO8", "space_group": "P2_1/c", "property": "point defect", "of": {"defect": "Ti on Nb's site"}, "method": {"name": "r²SCAN supercell at one k-point, searched from several starting structures in PBEsol, relaxed in VASP, given its energies by single points in our DFT code, corrected for its size, and set against HSE06's band edges", "program": "VASP 6.6.1 for the supercells' structures, with our DFT code for their energies, our DFT code for the band edges and the permittivity, and pydefect 0.10.1 for the correction", "known_error": "Twenty-four acceptors' levels were 0.26 eV from measured ones on average, and mostly too deep; formation energies were 0.5 eV off for Schottky and Frenkel pairs, nearly all in halides, and a like calculation of neutral oxygen vacancies was 0.8 eV off. All those tests but the oxygen vacancies' had VASP's energies for the supercells, and not our DFT code's. The cells weren't relaxed again in our DFT code, which would usually change the energies only slightly."}, "notes": ["Charges from +1 to −1 were calculated, in a supercell of 112 atoms whose images lie 9.2 Å apart. There, at one mean-value k-point, away from Γ, VASP relaxed ten defect structures with PBEsol, and then, with r²SCAN, the best at each charge that the defect held. A relaxation stops, often at its first step in the second functional, once it is predicted to gain under 4 meV more in the first or 8 meV in the second, and that gain is counted. One that runs out of steps may have up to 50 meV left. The size correction (after Kumagai and Oba) uses a static permittivity of 16 to 43 by axis.", "Where Ti has a partly filled d or f shell, its levels are less sure, since r²SCAN misplaces such a shell.", "This Ti has no valence electron left to give once the defect's charge is −1, so at +1 the further holes are on the host's atoms. Only the nearest neighbours are listed, so longer bonds may be left out. In such a compound of Nb, HSE06's gap may be too wide as well as too narrow, and the levels' depths err with it. The edges' error also passes into the formation energies of charged states, and of those with a shallow or localised carrier.", "The remaining notes are on the crystal's structure and ground state.", "In a wide-gap oxide of Ti, V, Nb, Ta, Mo or W, the gap in r²SCAN is typically 0 to 15% below the measured edge of absorption, by our tests."], "values": {"host_band_gap_eV": 4.61, "stable_charges": [1, -1], "transition_levels": [{"charges": "+1/-1", "above_valence_band_eV": 1.12, "below_conduction_band_eV": 3.48}], "formation_energy_with_fermi_level_at_valence_band_top_eV": {"+1": null, "0": 1.31, "-1": 2.16}, "formation_energy_with_fermi_level_in_mid_gap_eV": -0.14, "growth_for_these_energies": {"favours_the_defect": "most", "chemical_potentials_from_elements_at_0_K_eV": {"Ti": -9.32, "Nb": -9.56}, "in_equilibrium_with": ["O₂ gas at 1000 K and 1 bar", "solid SrO from the Materials Project", "solid Sr₂AlNbO₆ from the Materials Project", "solid Sr₁₀Al₆O₁₉ from the Materials Project", "solid Sr₂TiO₄ from the Materials Project"]}}, "structure": {"cell": {"a": 7.175, "b": 5.821, "c": 19.715, "beta": 97.55}, "sites": [["Sr", "4e", 0.0019, 0.2499, 0.3651], ["Sr", "4e", 0.2115, 0.2205, 0.5463], ["Sr", "4e", 0.3611, 0.7162, 0.7906], ["Sr", "4e", 0.4738, 0.7516, 0.0966], ["Al", "4e", 0.2321, 0.7163, 0.4428], ["Nb", "4e", 0.1609, 0.2406, 0.7111], ["O", "4e", 0.0026, 0.5108, 0.7442], ["O", "4e", 0.049, 0.7099, 0.8747], ["O", "4e", 0.1604, 0.699, 0.0219], ["O", "4e", 0.2526, 0.0844, 0.9431], ["O", "4e", 0.2885, 0.0333, 0.1617], ["O", "4e", 0.2964, 0.5097, 0.1786], ["O", "4e", 0.3212, 0.2239, 0.2948], ["O", "4e", 0.439, 0.6589, 0.9216]], "relaxed_in": "r²SCAN", "starting_structure": "a calculated one from the Materials Project"}, "ground_state": {"method": "r²SCAN", "program": "our DFT code", "energy_above_hull_meV_per_atom": 5, "magnetic_order": "none"}, "notes_on_the_results": {"notes": ["Aligned by the mean electrostatic potential, HSE06's valence-band top lies 0.76 eV below r²SCAN's, and its conduction-band bottom 0.30 eV above r²SCAN's, whose gap is 3.54 eV with the supercell's settings. Unless it is said below, a deep level stays put while those edges move, so its depth changes by that edge's shift.", "The formation energies and levels are from single points in our DFT code with r²SCAN, at the same k-point, on the structures that VASP relaxed: the perfect cell's and the defect's at charges of +1, 0 and −1. The elements' energies are our DFT code's too, as the chemical potentials are. The structures, the spins, the orbitals that decide which states count and the relaxation that follows a capture are VASP's. So are r²SCAN's own gap and band edges above.", "The level (+1/−1) takes more than one electron at once (negative U), and there the charge 0 lies 0.28 eV higher.", "At a charge of −1, it has 6 O at 1.86 to 2.14 Å, where Nb had 6 O at 1.89 to 2.12 Å. At a charge of +1, it has 6 O at 1.84 to 2.11 Å, where Nb had 6 O at 1.89 to 2.12 Å, and lies 0.3 Å off the site, and one O atom has moved 1.0 Å off its site, and two O have formed a bond of 1.52 Å.", "These energies put the crystal 5 meV per atom above its competing phases of other formulas, which is within the functional's error, so it is taken as level with them, which narrows the chemical potentials' range or fixes them.", "The following capture's numbers are only for information, and aren't settled, since its level may in truth be shallow. At a charge of 0 the defect can capture an electron from the conduction-band bottom, which frees 3.76 eV. The atoms then move, by 4.4 amu^½ Å in mass-weighted distance, and give 1.90 eV to phonons, so the emission peaks at 1.86 eV. Of that relaxation, 0.34 eV is the correction for the cell's size, mostly for the ions' polarisation beyond it. The motion and its forces are only those within the cell. By the forces that set off that motion, the phonons' mean energy is 54 meV, and so the Huang–Rhys factor is 35. That makes the band 0.75 eV wide at half its height in the cold, and 0.85 eV at 300 K. The two states' parabolas cross 0.46 eV up, which is the classical barrier to capture without light. Any error in HSE06's gap passes into these energies. This capture is at the level (0/−1), 0.84 eV above the valence-band top and 3.76 eV below the conduction-band bottom. That isn't among the levels above, since the state at a charge of 0 misses being stable by 0.28 eV where it comes nearest. In that state, with one unpaired electron and 88% of the atoms' spin on two O, it has 6 O at 1.87 to 2.12 Å, where Nb had 6 O at 1.89 to 2.12 Å.", "O₂ is taken as no richer than at 1000 K and 1 bar, and all else is at 0 K. With the Fermi level near enough to the valence-band top, or less than 2.45 eV below the conduction-band bottom, its energy is below zero, so it would form until it had pushed the Fermi level back.", "With two or more holes, this defect may have a lower structure than the search found, since two O atoms can then bond, and not every pair was tried. So the values that this is likeliest to change aren't given, and the others are for the structures that were found."]}, "run_times": {"this_property": ["Our DFT code, r²SCAN single point (56 atoms, 12 k-points): 9 s on 16 vCPUs (AMD EPYC).", "Our DFT code, HSE06 single point with band energies (56 atoms, 8 k-points, bands at 1 k-point): 3.5 min on 32 vCPUs (Intel Xeon).", "Our DFT code, r²SCAN single point with band energies (56 atoms, 24 k-points, bands at 4 k-points): 17 s on 16 vCPUs (AMD EPYC).", "Our DFT code, r²SCAN DFPT Γ-point phonons, permittivity and Born charges with their ground state (56 atoms, 12 k-points, further k-points of its own for the field's response): 4.1 min on 16 vCPUs (AMD EPYC).", "pydefect, finite-size charge corrections, 11 runs: 2 to 4 s each on 4 vCPUs, summing to 28 s.", "Our DFT code, r²SCAN single point, 4 runs (112 atoms, 1 k-point): from 19 s to 4.0 min (spin-polarised) on 4 vCPUs (Intel Xeon), summing to 9.3 min.", "Its runs, timed or not, include those on the perfect crystal, and any on an element, but not those behind its hull of competing phases."]}}